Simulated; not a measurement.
{"material": "monolayer MoSe₂ on Ag(111)", "family": "contacts to monolayer semiconductors", "design": {"channel": "MoSe2", "contact": "Ag", "face": null}, "system": "monolayer MoSe₂ on Ag(111)", "channel": "MoSe₂", "contact": "Ag", "contact_structure": "fcc", "contact_face": "(111)", "method": "One unstrained sheet on a slab of the contact, relaxed in r²SCAN+rVV10 by our DFT code, with 0.1 eV of Gaussian smearing, from a structure that the learned potential PET-MAD had chosen and relaxed. The free sheet's HSE06 band edges, with spin–orbit shifts from r²SCAN in VASP, are placed by the electrostatic potential at the sheet's innermost atoms. The values are the cells' weighted mean.", "check_against_measurements": {"summary": "Against published spectra of 18 monolayers on clean conductors (such as those of Bruix et al.), hole barriers were 0.20 eV off (root mean square, and 0.64 at worst), and the change from one channel to another 0.13 eV off, while three monolayer transistors' electron barriers (Xing et al. and Liu et al.) were 0.16 to 0.63 eV under the calculated ones. The change from one contact to another is much less sure: in those spectra it was 0.23 eV off, no better than predicting no change (0.20), and in devices, mostly of thicker flakes that were calculated as one sheet, it was 0.34 eV off against 0.42, a gain that rests on one laboratory's series, with only 5 of 14 large calculated changes measured at half their size or more. One more measured contact gave no result, as its relaxation didn't settle. A later comparison, with one spectrum each of MoSSe, WSSe, PtTe₂, phosphorene, arsenene and PbI₂ (such as that of Sakano et al.), was worse: their hole barriers were 0.38 eV off (0.73 for phosphorene), and a change of channel 0.41 eV, against 0.73 for predicting none. Beyond those, only the dichalcogenides of Mo and W, PtSe₂, InSe and GaSe were compared. The other properties, the metallic compounds and most of the other contacts weren't.", "properties": {"electron barrier": {"bar": "missed, with an error of 0.23 eV in a change of contact in spectra, against 0.20 for predicting no change, though it met the bar in devices and, over all the spectra, for a change of channel", "least_change_taken_as_resolved": "0.45 eV"}, "hole barrier": {"bar": "missed, with an error of 0.23 eV in a change of contact in spectra, against 0.20 for predicting no change, though it met the bar in devices and, over all the spectra, for a change of channel", "least_change_taken_as_resolved": "0.45 eV"}}, "failed": {"a barrier's change between two contacts, against spectra": "an error in a change of 0.23 eV, against a bar of 0.40 and 0.20 for predicting no change, though it beat that against devices"}}, "limits": "This is an ideal, clean and static contact to an undoped sheet, unlike a metal that is evaporated straight onto one. The free sheet's edges are moved rigidly, which leaves out the contact's screening of the gap and the mixing of their states. Barriers read from transistors can be far lower. Only pure Fe, Co and Ni have spin, and no charge density wave is looked for. The sheet can shift one thin slab's work function by up to about 0.3 eV.", "definitions": "The electron barrier is the sheet's conduction edge less the Fermi level, and the hole barrier the Fermi level less its valence edge. The spacing is between the two facing planes of atoms. The work of separation parts the two without letting either relax.", "free_sheet": {"structure": "2H", "lattice_A": [3.304, 3.304], "ionisation_energy_eV": 5.622, "electron_affinity_eV": 3.817}, "values": {"electron_barrier_eV": 0.438, "hole_barrier_eV": 1.367, "work_function_of_slab_underside_eV": 4.525, "vacuum_level_change_on_adding_sheet_eV": -0.274, "rigid_work_of_separation_J_per_m2": 0.711, "spacing_between_outer_planes_A": 2.764}, "cells": [{"contact_thickness": "4 planes", "contact_strains": [-0.0074, -0.0074], "area_A2": 28.36, "weight": 0.5, "values": {"electron_barrier_eV": 0.432, "hole_barrier_eV": 1.373, "work_function_of_slab_underside_eV": 4.568, "vacuum_level_change_on_adding_sheet_eV": -0.325, "rigid_work_of_separation_J_per_m2": 0.69, "spacing_between_outer_planes_A": 2.765}, "largest_force_eV_per_A": 0.038, "structure_from_learned_potential": {"cell_A": [[0.0, 5.722, 0.0], [-4.955, -2.861, 0.0], [0.0, 0.0, 27.279]], "symbols": ["Mo", "Se", "Se", "Mo", "Se", "Se", "Mo", "Se", "Se", "Ag", "Ag", "Ag", "Ag", "Ag", "Ag", "Ag", "Ag", "Ag", "Ag", "Ag", "Ag", "Ag", "Ag", "Ag", "Ag"], "positions_A": [[-8.193, 2.9, 18.616], [-8.197, 4.809, 20.278], [-8.182, 4.8, 16.961], [-4.891, 2.9, 18.608], [-4.891, 4.804, 20.278], [-4.888, 4.82, 16.961], [-6.542, 5.762, 18.616], [-6.539, 7.67, 20.279], [-6.552, 7.663, 16.959], [0.006, 2.836, 14.164], [-2.492, 1.442, 14.164], [0.004, -0.003, 14.143], [-2.452, -1.421, 14.163], [-4.13, 1.43, 11.791], [-1.652, 2.861, 11.791], [-4.13, -1.43, 11.791], [-1.652, 0.0, 11.791], [-3.304, 2.861, 9.403], [-0.826, 4.292, 9.403], [-3.304, 0.0, 9.403], [-0.826, 1.43, 9.403], [-2.478, 4.292, 7.0], [0.0, 5.722, 7.0], [-2.478, 1.43, 7.0], [0.0, 2.861, 7.0]]}, "structure_after_dft": {"cell_A": [[0.0, 5.722, 0.0], [-4.955, -2.861, 0.0], [0.0, 0.0, 27.279]], "symbols": ["Mo", "Se", "Se", "Mo", "Se", "Se", "Mo", "Se", "Se", "Ag", "Ag", "Ag", "Ag", "Ag", "Ag", "Ag", "Ag", "Ag", "Ag", "Ag", "Ag", "Ag", "Ag", "Ag", "Ag"], "positions_A": [[-8.191, 2.902, 18.558], [-8.195, 4.812, 20.21], [-8.178, 4.802, 16.887], [-4.888, 2.903, 18.547], [-4.888, 4.806, 20.21], [-4.888, 4.825, 16.887], [-6.54, 5.764, 18.557], [-6.536, 7.673, 20.211], [-6.552, 7.664, 16.885], [0.002, 2.839, 14.129], [-2.495, 1.442, 14.128], [-0.003, -0.002, 14.101], [-2.461, -1.422, 14.126], [-4.13, 1.43, 11.788], [-1.652, 2.861, 11.788], [-4.13, -1.43, 11.788], [-1.652, 0.0, 11.788], [-3.304, 2.861, 9.472], [-0.826, 4.292, 9.472], [-3.304, 0.0, 9.472], [-0.826, 1.43, 9.472], [-2.478, 4.292, 7.114], [0.0, 5.722, 7.114], [-2.478, 1.43, 7.114], [0.0, 2.861, 7.114]]}}, {"contact_thickness": "5 planes", "contact_strains": [-0.0074, -0.0074], "area_A2": 28.36, "weight": 0.5, "values": {"electron_barrier_eV": 0.445, "hole_barrier_eV": 1.361, "work_function_of_slab_underside_eV": 4.482, "vacuum_level_change_on_adding_sheet_eV": -0.223, "rigid_work_of_separation_J_per_m2": 0.731, "spacing_between_outer_planes_A": 2.764}, "largest_force_eV_per_A": 0.034, "structure_from_learned_potential": {"cell_A": [[0.0, 5.722, 0.0], [-4.955, -2.861, 0.0], [0.0, 0.0, 29.687]], "symbols": ["Mo", "Se", "Se", "Mo", "Se", "Se", "Mo", "Se", "Se", "Ag", "Ag", "Ag", "Ag", "Ag", "Ag", "Ag", "Ag", "Ag", "Ag", "Ag", "Ag", "Ag", "Ag", "Ag", "Ag", "Ag", "Ag", "Ag", "Ag"], "positions_A": [[-8.208, 2.899, 21.025], [-8.212, 4.808, 22.687], [-8.197, 4.799, 19.369], [-4.906, 2.899, 21.016], [-4.905, 4.802, 22.687], [-4.903, 4.819, 19.37], [-6.557, 5.761, 21.025], [-6.554, 7.668, 22.687], [-6.567, 7.662, 19.368], [0.005, 2.838, 16.572], [-2.491, 1.442, 16.572], [0.004, -0.003, 16.552], [-2.454, -1.421, 16.571], [-4.13, 1.43, 14.195], [-1.652, 2.861, 14.195], [-4.13, -1.43, 14.195], [-1.652, 0.0, 14.195], [-3.304, 2.861, 11.803], [-0.826, 4.292, 11.803], [-3.304, 0.0, 11.803], [-0.826, 1.43, 11.803], [-2.478, 4.292, 9.405], [0.0, 5.722, 9.405], [-2.478, 1.43, 9.405], [0.0, 2.861, 9.405], [-1.652, 0.0, 7.0], [-4.13, -1.43, 7.0], [-1.652, 2.861, 7.0], [-4.13, 1.43, 7.0]]}, "structure_after_dft": {"cell_A": [[0.0, 5.722, 0.0], [-4.955, -2.861, 0.0], [0.0, 0.0, 29.687]], "symbols": ["Mo", "Se", "Se", "Mo", "Se", "Se", "Mo", "Se", "Se", "Ag", "Ag", "Ag", "Ag", "Ag", "Ag", "Ag", "Ag", "Ag", "Ag", "Ag", "Ag", "Ag", "Ag", "Ag", "Ag", "Ag", "Ag", "Ag", "Ag"], "positions_A": [[-8.205, 2.902, 20.951], [-8.209, 4.811, 22.605], [-8.193, 4.803, 19.282], [-4.902, 2.902, 20.942], [-4.902, 4.806, 22.605], [-4.902, 4.823, 19.282], [-6.554, 5.763, 20.952], [-6.55, 7.672, 22.605], [-6.565, 7.664, 19.28], [0.002, 2.841, 16.525], [-2.493, 1.441, 16.524], [-0.002, -0.002, 16.5], [-2.462, -1.422, 16.523], [-4.13, 1.43, 14.164], [-1.652, 2.861, 14.164], [-4.13, -1.43, 14.164], [-1.652, 0.0, 14.164], [-3.304, 2.861, 11.838], [-0.826, 4.292, 11.838], [-3.304, 0.0, 11.838], [-0.826, 1.43, 11.838], [-2.478, 4.292, 9.502], [0.0, 5.722, 9.502], [-2.478, 1.43, 9.502], [0.0, 2.861, 9.502], [-1.652, 0.0, 7.125], [-4.13, -1.43, 7.125], [-1.652, 2.861, 7.125], [-4.13, 1.43, 7.125]]}}], "run_times": ["starting structure from the learned potential PET-MAD, 2 runs (25 to 29 atoms): 19 to 21 s each on 16 vCPUs (AMD EPYC).", "r²SCAN+rVV10 relaxation in our DFT code, 2 runs (25 to 29 atoms): 99 to 112 s each on 16 vCPUs (AMD EPYC, Intel Xeon).", "r²SCAN+rVV10 single point in our DFT code, 2 runs (25 to 29 atoms): 94 to 152 s each on 16 vCPUs (AMD EPYC, Intel Xeon).", "r²SCAN+rVV10 single points on the whole and its two parts in our DFT code, 2 runs (25 to 29 atoms): 46 to 62 s each on 16 vCPUs (AMD EPYC)."]}